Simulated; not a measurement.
{"formula": "CaAgInF6", "space_group": "P4_2nm", "property": "band gap", "method": {"name": "HSE06, without phonons or spin–orbit coupling, but for the values that name the coupling", "program": "dft", "known_error": "In our tests on ten ionic halides to which it gave 4 to 6 eV, HSE06 was 1.1 to 2.6 eV narrower than the measured band gap."}, "values": {"band_gap_eV": 4.01, "gap_type": "indirect", "valence_top_at": "R", "conduction_bottom_at": "Γ", "least_direct_gap_eV": 4.21, "least_direct_gap_at": "Γ", "band_gap_with_spin_orbit_eV": 3.95}, "structure": {"cell": {"a": 5.205, "c": 10.516}, "sites": [["Ag", "2a", 0, 0, 0], ["Ca", "2a", 0, 0, 0.3303], ["In", "2a", 0, 0, 0.6659], ["F", "4c", 0.1777, 0.1777, 0.51], ["F", "4c", 0.1974, 0.1974, 0.8078], ["F", "4c", 0.2182, 0.2182, 0.179]], "relaxed_in": "r²SCAN", "starting_structure": "a calculated one from the Alexandria database"}, "ground_state": {"method": "r²SCAN", "program": "dft", "energy_above_hull_meV_per_atom": 37, "band_gap_eV": 2.5, "magnetic_order": "none"}, "notes_on_the_results": {"notes": ["The gap with spin–orbit coupling is HSE06's, less the 0.06 eV that the coupling takes from the gap in r²SCAN on this structure."]}, "run_times": {"this_property": ["HSE06 single point with band energies (18 atoms, 75 k-points, bands at 5 k-points): 47 s on 16 vCPUs (AMD EPYC).", "r²SCAN+SOC single point with band energies (18 atoms, 36 k-points, with a search for the band edges over many further k-points): 78 s on 16 vCPUs (AMD EPYC).", "Together these used 33 vCPU-minutes.", "Of these, the runs added for a study of the band edges with spin–orbit coupling (methods run: r²SCAN+SOC) used 21 vCPU-minutes.", "A calculation may also rest on runs that weren't added for it."]}}